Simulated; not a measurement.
{"material": "amorphous Ta₀.₆Al₀.₄O₂.₁ on SiGe", "family": "amorphous insulators on silicon, germanium and other cubic channels", "design": {"channel": "SiGe", "host": "Ta", "guest": "Al", "share": 0.4, "nitrogen": 0}, "what": "one periodic stack of amorphous Ta₀.₆Al₀.₄O₂.₁ and SiGe(001), with two interfaces", "formula": "Al16Ta24Ge44O100Si44", "method": "A stack is periodic, with two abrupt interfaces on SiGe(001), and has no native oxide, interlayer, hydrogen or fixed charge. The insulator has just enough extra anions to take the electrons of the faces' cut bonds. The channel is an unstrained, ordered cell of eight atoms, and not a random alloy. The insulator was melted and quenched between the faces by the learned potential PET-MAD, with every mass set to 25 u, under restraints that keep the channel whole, its back bonds free of anions, the anions apart and the film unpolarised. Then r²SCAN relaxed it for up to about eight steps at one k-point, with the channel's inner planes held, and lined up the two sides by the potentials at their atoms. The insulator's edges are medians over 6 cells of the glass alone, which PET-MAD quenched and r²SCAN relaxed. They are from PBE0 with 1/ε∞ of exact exchange, in one snapshot of PET-MAD's zero-point and 300 K vibrations. The channel's edges are HSE06's at r²SCAN's lattice, with the valence edge raised as spin–orbit coupling raises r²SCAN's. The code is our DFT code, but for the channel's lattice and spin–orbit shift and the glass's ε∞, which are VASP's.", "check_against_measurements": {"summary": "This method failed its check, against internal photoemission from one group on 12 channels and photoemission from seven groups on silicon. Between channels, a change in the insulator's conduction edge over the channel's valence edge was 0.68 eV off (root mean square), where 0.5 was allowed and predicting no change gives 0.70. A change of insulator was 0.69 eV off for electrons, against 0.64, and 0.87 for holes, against 0.92. Without silica, both were about twice as far off as predicting no change. Against internal photoemission, the conduction edges of insulators other than silica lay 0.5 eV too low on silicon, on average, and 0.5 eV too high on germanium. Barriers for holes were 0.7 eV too high on average, and Al₂O₃'s and HfO₂'s on silicon 0.9 to 2.3 eV too high. Nine of the alloy channels weren't compared, SiGe among them. The channel's gap, which the barrier for electrons subtracts, is unchecked, as are the density, the permittivity and the bonds.", "properties": {}}, "caveats": ["The potential feels no long-range field, and it sets where the ions near the interface end up, and so the interface's dipole. Melting eight pairs again in r²SCAN moved their mean barriers by up to 0.7 eV, and the standard errors leave that out.", "A stack has a gap if r²SCAN gives it over 0.3 eV at its one k-point. The others are averaged in, and the mean is unsound if they are the majority.", "By our own rule, a cell is partly crystallised if its cations' strongest Bragg peak is over half a perfect crystal's. Glassy ones have 0.15 to 0.4 of it, and some lie between.", "The hybrid's gaps of these glasses can miss those of real films by about 2 eV either way. Silica's is 9.9 eV against a measured 8.9 (Afanas'ev and Stesmans, 2000)."], "this_stack": {"electron_barrier_ev": 1.624, "hole_barrier_ev": 3.862, "r2scan_gap_at_one_k_point_ev": 0.554}, "mean_of_all_stacks": {"electron_barrier_ev": 1.438, "hole_barrier_ev": 4.049, "percent_with_a_gap": 100.0}, "partly_crystallised": false, "strongest_bragg_peak_of_the_cations": 0.224, "mean_atom_of_the_channel_faces": {"bonds_to_insulator_anions": 1.938, "bonds_to_insulator_cations": 0.0, "bonds_along_the_face": 0.0, "share_with_under_four_bonds": 0.062}, "largest_force_left_ev_angstrom": 0.125, "quench_ps": 13.8, "structure_from_learned_potential": {"lattice_angstrom": [[11.106, 0.0, 0.0], [0.0, 11.106, 0.0], [0.0, 0.0, 33.46]], "sites_fractional": [["Si", 0.9994, 0.9999, 0.4065], ["Ge", 0.201, 0.2061, 0.415], ["Si", 0.0183, 0.5284, 0.4223], ["Ge", 0.2297, 0.7425, 0.4143], ["Si", 0.5233, 0.0276, 0.4183], ["Ge", 0.7346, 0.2439, 0.414], ["Si", 0.5056, 0.503, 0.4148], ["Ge", 0.7888, 0.7991, 0.4162], ["Si", 0.108, 0.3754, 0.3778], ["Ge", 0.3744, 0.1206, 0.3757], ["Si", 0.1205, 0.8722, 0.3688], ["Ge", 0.374, 0.6226, 0.375], ["Si", 0.6156, 0.3755, 0.3721], ["Ge", 0.8735, 0.1297, 0.3704], ["Si", 0.6224, 0.8832, 0.3759], ["Ge", 0.8802, 0.6297, 0.3771], ["Si", 0.0013, 0.2539, 0.3318], ["Ge", 0.2494, 0.9998, 0.3314], ["Si", 0.9996, 0.7451, 0.3309], ["Ge", 0.2431, 0.4963, 0.3343], ["Si", 0.4965, 0.2472, 0.3323], ["Ge", 0.7434, 0.0001, 0.3313], ["Si", 0.5031, 0.7494, 0.3345], ["Ge", 0.748, 0.5038, 0.3342], ["Si", 0.1223, 0.125, 0.2904], ["Ge", 0.3778, 0.375, 0.2904], ["Si", 0.1223, 0.625, 0.2904], ["Ge", 0.3778, 0.875, 0.2904], ["Si", 0.6223, 0.125, 0.2904], ["Ge", 0.8778, 0.375, 0.2904], ["Si", 0.6223, 0.625, 0.2904], ["Ge", 0.8778, 0.875, 0.2904], ["Si", 0.0027, 0.0, 0.2489], ["Ge", 0.2472, 0.25, 0.2489], ["Si", 0.0027, 0.5, 0.2489], ["Ge", 0.2472, 0.75, 0.2489], ["Si", 0.5027, 0.0, 0.2489], ["Ge", 0.7472, 0.25, 0.2489], ["Si", 0.5027, 0.5, 0.2489], ["Ge", 0.7472, 0.75, 0.2489], ["Si", 0.1223, 0.375, 0.2074], ["Ge", 0.3778, 0.125, 0.2074], ["Si", 0.1223, 0.875, 0.2074], ["Ge", 0.3778, 0.625, 0.2074], ["Si", 0.6223, 0.375, 0.2074], ["Ge", 0.8778, 0.125, 0.2074], ["Si", 0.6223, 0.875, 0.2074], ["Ge", 0.8778, 0.625, 0.2074], ["Si", 0.0027, 0.25, 0.166], ["Ge", 0.2472, 0.0, 0.166], ["Si", 0.0027, 0.75, 0.166], ["Ge", 0.2472, 0.5, 0.166], ["Si", 0.5027, 0.25, 0.166], ["Ge", 0.7472, 0.0, 0.166], ["Si", 0.5027, 0.75, 0.166], ["Ge", 0.7472, 0.5, 0.166], ["Si", 0.1223, 0.125, 0.1245], ["Ge", 0.3778, 0.375, 0.1245], ["Si", 0.1223, 0.625, 0.1245], ["Ge", 0.3778, 0.875, 0.1245], ["Si", 0.6223, 0.125, 0.1245], ["Ge", 0.8778, 0.375, 0.1245], ["Si", 0.6223, 0.625, 0.1245], ["Ge", 0.8778, 0.875, 0.1245], ["Si", 0.0053, 0.9987, 0.0825], ["Ge", 0.2452, 0.2519, 0.0809], ["Si", 0.0103, 0.4891, 0.0834], ["Ge", 0.2527, 0.7471, 0.0819], ["Si", 0.5016, 0.9982, 0.0813], ["Ge", 0.7551, 0.2438, 0.0835], ["Si", 0.5053, 0.4964, 0.0833], ["Ge", 0.7434, 0.7554, 0.0844], ["Si", 0.1181, 0.3645, 0.0354], ["Ge", 0.3815, 0.1333, 0.0402], ["Si", 0.1247, 0.8742, 0.0412], ["Ge", 0.386, 0.6189, 0.0406], ["Si", 0.6309, 0.3706, 0.0443], ["Ge", 0.8834, 0.1207, 0.0404], ["Si", 0.6156, 0.8648, 0.039], ["Ge", 0.8831, 0.6261, 0.0516], ["Si", 0.0108, 0.2176, 0.9922], ["Ge", 0.2647, 0.9906, 0.9999], ["Si", 0.015, 0.7219, 0.0084], ["Ge", 0.2371, 0.517, 0.9992], ["Si", 0.5345, 0.2337, 0.002], ["Ge", 0.7321, 0.0118, 0.0019], ["Si", 0.5347, 0.7048, 0.9973], ["Ge", 0.7548, 0.5138, 0.0089], ["O", 0.7248, 0.0185, 0.8684], ["Al", 0.0115, 0.6773, 0.6672], ["O", 0.526, 0.3689, 0.7456], ["O", 0.7142, 0.489, 0.482], ["O", 0.807, 0.23, 0.6101], ["O", 0.3905, 0.2256, 0.7777], ["Al", 0.3507, 0.3725, 0.7576], ["Ta", 0.4582, 0.2886, 0.5888], ["O", 0.2967, 0.5628, 0.7493], ["O", 0.6239, 0.6132, 0.8565], ["O", 0.8939, 0.3933, 0.7271], ["O", 0.1802, 0.3766, 0.7547], ["O", 0.2462, 0.2534, 0.4636], ["O", 0.4359, 0.1405, 0.6123], ["O", 0.9696, 0.0184, 0.8312], ["O", 0.0683, 0.4492, 0.9171], ["Al", 0.9117, 0.8193, 0.6175], ["O", 0.2835, 0.5149, 0.9495], ["O", 0.477, 0.4431, 0.8839], ["Ta", 0.4476, 0.6745, 0.7462], ["O", 0.7949, 0.7169, 0.6074], ["Al", 0.7146, 0.9269, 0.911], ["O", 0.8293, 0.5243, 0.8194], ["O", 0.4838, 0.5849, 0.6993], ["Ta", 0.4135, 0.8723, 0.9333], ["O", 0.9308, 0.3144, 0.8661], ["O", 0.6156, 0.1212, 0.7956], ["O", 0.5377, 0.8853, 0.8295], ["O", 0.5009, 0.748, 0.4859], ["O", 0.5602, 0.2245, 0.6799], ["O", 0.6081, 0.2897, 0.568], ["O", 0.1065, 0.6918, 0.9151], ["O", 0.1253, 0.7082, 0.7983], ["O", 0.9307, 0.7558, 0.9705], ["O", 0.604, 0.3554, 0.8195], ["Al", 0.4372, 0.8529, 0.573], ["O", 0.9548, 0.5395, 0.5577], ["Al", 0.7554, 0.3429, 0.5776], ["O", 0.7496, 0.4935, 0.5952], ["O", 0.1024, 0.1125, 0.9757], ["O", 0.5959, 0.6057, 0.4295], ["Ta", 0.0467, 0.8549, 0.8159], ["O", 0.2534, 0.5815, 0.8632], ["Ta", 0.7393, 0.7783, 0.7498], ["O", 0.8933, 0.0665, 0.6742], ["O", 0.019, 0.9254, 0.9157], ["O", 0.2668, 0.8135, 0.4579], ["O", 0.4956, 0.3021, 0.9603], ["O", 0.0201, 0.7016, 0.6149], ["Ta", 0.5245, 0.4953, 0.8291], ["O", 0.3194, 0.9631, 0.7698], ["O", 0.1015, 0.6218, 0.7049], ["O", 0.1539, 0.9461, 0.7012], ["O", 0.3654, 0.4511, 0.8082], ["O", 0.1678, 0.1621, 0.8087], ["Ta", 0.3638, 0.8704, 0.8281], ["O", 0.4073, 0.0207, 0.6899], ["O", 0.1061, 0.1475, 0.8891], ["Al", 0.5036, 0.0898, 0.6586], ["Al", 0.936, 0.4124, 0.8236], ["Al", 0.1172, 0.0437, 0.9275], ["O", 0.7792, 0.787, 0.898], ["O", 0.3952, 0.8931, 0.9911], ["O", 0.7809, 0.9677, 0.9551], ["Al", 0.5493, 0.256, 0.7812], ["O", 0.0933, 0.0909, 0.4298], ["O", 0.9053, 0.9102, 0.4292], ["Ta", 0.2122, 0.5669, 0.8101], ["Ta", 0.5634, 0.3223, 0.9088], ["O", 0.642, 0.0265, 0.6414], ["Ta", 0.6474, 0.6495, 0.5791], ["Al", 0.3084, 0.935, 0.7156], ["Ta", 0.2046, 0.4877, 0.6996], ["O", 0.0137, 0.8929, 0.763], ["O", 0.1204, 0.6291, 0.4271], ["O", 0.5509, 0.5864, 0.7807], ["Al", 0.1858, 0.5545, 0.9108], ["O", 0.6248, 0.1296, 0.4263], ["Ta", 0.5794, 0.0478, 0.8437], ["O", 0.4586, 0.9808, 0.4571], ["Al", 0.8209, 0.5046, 0.6979], ["Ta", 0.0314, 0.169, 0.8402], ["Ta", 0.6344, 0.6468, 0.4866], ["Ta", 0.7875, 0.6564, 0.8516], ["Ta", 0.8628, 0.4975, 0.5123], ["O", 0.5514, 0.9481, 0.9158], ["O", 0.5854, 0.8076, 0.573], ["O", 0.0956, 0.3676, 0.6859], ["O", 0.7647, 0.65, 0.5306], ["O", 0.814, 0.9111, 0.7303], ["O", 0.0787, 0.4779, 0.8203], ["O", 0.6281, 0.1305, 0.9879], ["O", 0.2757, 0.5685, 0.6524], ["O", 0.5538, 0.5799, 0.5387], ["O", 0.8484, 0.477, 0.9686], ["O", 0.6837, 0.4464, 0.6827], ["O", 0.3683, 0.8083, 0.6177], ["O", 0.3898, 0.0498, 0.838], ["O", 0.8759, 0.9605, 0.5988], ["Al", 0.3926, 0.8622, 0.4847], ["O", 0.8751, 0.5762, 0.8951], ["O", 0.7496, 0.7593, 0.4646], ["O", 0.1912, 0.9088, 0.837], ["O", 0.358, 0.7783, 0.7042], ["O", 0.3635, 0.7255, 0.7978], ["O", 0.8346, 0.3447, 0.5325], ["O", 0.722, 0.3609, 0.9102], ["O", 0.9662, 0.2836, 0.7935], ["O", 0.3644, 0.906, 0.5334], ["O", 0.2617, 0.9817, 0.9418], ["O", 0.3565, 0.3234, 0.545], ["O", 0.5716, 0.7972, 0.7417], ["Ta", 0.7973, 0.0754, 0.6298], ["O", 0.1209, 0.6298, 0.9969], ["O", 0.9108, 0.5533, 0.6579], ["Ta", 0.9082, 0.4088, 0.9203], ["O", 0.5404, 0.1823, 0.8803], ["O", 0.5324, 0.6306, 0.6247], ["Ta", 0.9901, 0.9645, 0.711], ["O", 0.226, 0.4939, 0.4951], ["O", 0.7712, 0.7643, 0.8044], ["O", 0.9406, 0.2661, 0.9531], ["O", 0.4438, 0.4293, 0.4522], ["O", 0.642, 0.6098, 0.9884], ["O", 0.9537, 0.83, 0.6716], ["Ta", 0.5306, 0.3851, 0.6865], ["Al", 0.3076, 0.1041, 0.7958], ["Al", 0.894, 0.5826, 0.6041], ["O", 0.3489, 0.3813, 0.7026], ["O", 0.9629, 0.4889, 0.4649], ["O", 0.7973, 0.6425, 0.7247], ["Ta", 0.0282, 0.299, 0.7374], ["O", 0.9539, 0.7609, 0.8521], ["O", 0.4612, 0.3959, 0.6311], ["Ta", 0.3991, 0.6829, 0.6534], ["Ta", 0.3267, 0.3774, 0.4906], ["Ta", 0.9619, 0.7701, 0.9147], ["O", 0.4869, 0.7289, 0.9511], ["O", 0.3571, 0.8178, 0.8826], ["O", 0.0234, 0.1346, 0.73]]}, "structure_after_r2scan": {"lattice_angstrom": [[11.106, 0.0, 0.0], [0.0, 11.106, 0.0], [0.0, 0.0, 33.46]], "sites_fractional": [["Si", 0.001, 0.9964, 0.4074], ["Ge", 0.202, 0.2053, 0.415], ["Si", 0.0217, 0.5277, 0.4204], ["Ge", 0.2268, 0.7439, 0.4128], ["Si", 0.5214, 0.0188, 0.4167], ["Ge", 0.7173, 0.2254, 0.4019], ["Si", 0.503, 0.5091, 0.4142], ["Ge", 0.7883, 0.7998, 0.416], ["Si", 0.1112, 0.3735, 0.3784], ["Ge", 0.3712, 0.1179, 0.3765], ["Si", 0.119, 0.8716, 0.3684], ["Ge", 0.3726, 0.6265, 0.3746], ["Si", 0.6094, 0.3804, 0.3709], ["Ge", 0.8798, 0.1246, 0.3689], ["Si", 0.6247, 0.8799, 0.3754], ["Ge", 0.8799, 0.6304, 0.3781], ["Si", 0.0029, 0.2564, 0.3313], ["Ge", 0.2484, 0.9985, 0.3309], ["Si", 0.998, 0.7443, 0.3307], ["Ge", 0.2437, 0.4959, 0.334], ["Si", 0.4935, 0.2439, 0.3322], ["Ge", 0.7417, 0.9982, 0.3304], ["Si", 0.5031, 0.7497, 0.3335], ["Ge", 0.7498, 0.5045, 0.3336], ["Si", 0.1223, 0.125, 0.2904], ["Ge", 0.3778, 0.375, 0.2904], ["Si", 0.1223, 0.625, 0.2904], ["Ge", 0.3778, 0.875, 0.2904], ["Si", 0.6223, 0.125, 0.2904], ["Ge", 0.8778, 0.375, 0.2904], ["Si", 0.6223, 0.625, 0.2904], ["Ge", 0.8778, 0.875, 0.2904], ["Si", 0.0027, 0.0, 0.2489], ["Ge", 0.2472, 0.25, 0.2489], ["Si", 0.0027, 0.5, 0.2489], ["Ge", 0.2472, 0.75, 0.2489], ["Si", 0.5027, 0.0, 0.2489], ["Ge", 0.7472, 0.25, 0.2489], ["Si", 0.5027, 0.5, 0.2489], ["Ge", 0.7472, 0.75, 0.2489], ["Si", 0.1223, 0.375, 0.2074], ["Ge", 0.3778, 0.125, 0.2074], ["Si", 0.1223, 0.875, 0.2074], ["Ge", 0.3778, 0.625, 0.2074], ["Si", 0.6223, 0.375, 0.2074], ["Ge", 0.8778, 0.125, 0.2074], ["Si", 0.6223, 0.875, 0.2074], ["Ge", 0.8778, 0.625, 0.2074], ["Si", 0.0027, 0.25, 0.166], ["Ge", 0.2472, 0.0, 0.166], ["Si", 0.0027, 0.75, 0.166], ["Ge", 0.2472, 0.5, 0.166], ["Si", 0.5027, 0.25, 0.166], ["Ge", 0.7472, 0.0, 0.166], ["Si", 0.5027, 0.75, 0.166], ["Ge", 0.7472, 0.5, 0.166], ["Si", 0.1223, 0.125, 0.1245], ["Ge", 0.3778, 0.375, 0.1245], ["Si", 0.1223, 0.625, 0.1245], ["Ge", 0.3778, 0.875, 0.1245], ["Si", 0.6223, 0.125, 0.1245], ["Ge", 0.8778, 0.375, 0.1245], ["Si", 0.6223, 0.625, 0.1245], ["Ge", 0.8778, 0.875, 0.1245], ["Si", 0.0041, 0.0003, 0.0826], ["Ge", 0.2445, 0.253, 0.0814], ["Si", 0.0082, 0.4914, 0.0837], ["Ge", 0.2524, 0.7488, 0.0821], ["Si", 0.5009, 0.9982, 0.0812], ["Ge", 0.754, 0.2453, 0.0836], ["Si", 0.504, 0.4977, 0.0832], ["Ge", 0.7423, 0.7563, 0.0847], ["Si", 0.1181, 0.3677, 0.0358], ["Ge", 0.3809, 0.1356, 0.0404], ["Si", 0.1247, 0.8767, 0.0414], ["Ge", 0.3845, 0.6213, 0.0402], ["Si", 0.6307, 0.3726, 0.0439], ["Ge", 0.8826, 0.123, 0.04], ["Si", 0.6165, 0.8664, 0.0384], ["Ge", 0.8814, 0.628, 0.0512], ["Si", 0.0128, 0.2229, 0.9936], ["Ge", 0.2675, 0.9915, 0.0012], ["Si", 0.0158, 0.7248, 0.0091], ["Ge", 0.2351, 0.5196, 0.9993], ["Si", 0.5349, 0.2338, 0.0026], ["Ge", 0.7329, 0.0128, 0.0017], ["Si", 0.5334, 0.7079, 0.9976], ["Ge", 0.7529, 0.5161, 0.0086], ["O", 0.7229, 0.0192, 0.8675], ["Al", 0.0143, 0.6757, 0.666], ["O", 0.5279, 0.3751, 0.7454], ["O", 0.7154, 0.4882, 0.4794], ["O", 0.8207, 0.2296, 0.6073], ["O", 0.3909, 0.2332, 0.7775], ["Al", 0.3521, 0.3821, 0.7577], ["Ta", 0.4628, 0.2877, 0.5878], ["O", 0.3007, 0.5582, 0.7494], ["O", 0.6296, 0.6198, 0.8549], ["O", 0.8949, 0.3935, 0.7255], ["O", 0.18, 0.3759, 0.7527], ["O", 0.257, 0.25, 0.4629], ["O", 0.4404, 0.1398, 0.6113], ["O", 0.9699, 0.0227, 0.8309], ["O", 0.0655, 0.4562, 0.9161], ["Al", 0.9165, 0.817, 0.6152], ["O", 0.2811, 0.5222, 0.9492], ["O", 0.4833, 0.448, 0.8852], ["Ta", 0.4508, 0.6765, 0.7461], ["O", 0.7996, 0.7149, 0.6051], ["Al", 0.7122, 0.9294, 0.9107], ["O", 0.8375, 0.5313, 0.8161], ["O", 0.4863, 0.5856, 0.6995], ["Ta", 0.4131, 0.8742, 0.9334], ["O", 0.9324, 0.3172, 0.8652], ["O", 0.6153, 0.1275, 0.7956], ["O", 0.5359, 0.8894, 0.8286], ["O", 0.4884, 0.7272, 0.4853], ["O", 0.5604, 0.223, 0.6808], ["O", 0.6143, 0.2862, 0.5682], ["O", 0.1014, 0.7011, 0.9151], ["O", 0.1211, 0.71, 0.7982], ["O", 0.9317, 0.7659, 0.9715], ["O", 0.6057, 0.3613, 0.8194], ["Al", 0.4366, 0.8436, 0.571], ["O", 0.9571, 0.5376, 0.5556], ["Al", 0.7611, 0.3406, 0.5758], ["O", 0.7551, 0.4905, 0.5943], ["O", 0.1069, 0.1212, 0.9765], ["O", 0.6018, 0.607, 0.4271], ["Ta", 0.0433, 0.8589, 0.8152], ["O", 0.2519, 0.5895, 0.864], ["Ta", 0.7436, 0.7797, 0.7483], ["O", 0.9014, 0.0665, 0.6714], ["O", 0.0218, 0.9401, 0.9169], ["O", 0.2634, 0.8185, 0.4559], ["O", 0.4931, 0.3018, 0.961], ["O", 0.0239, 0.6984, 0.6136], ["Ta", 0.5258, 0.4996, 0.8306], ["O", 0.3226, 0.9686, 0.7678], ["O", 0.1057, 0.6216, 0.7036], ["O", 0.1575, 0.947, 0.6998], ["O", 0.3668, 0.4558, 0.8097], ["O", 0.1683, 0.1649, 0.8071], ["Ta", 0.3624, 0.8752, 0.8277], ["O", 0.4131, 0.0145, 0.6869], ["O", 0.1127, 0.1533, 0.8881], ["Al", 0.5093, 0.0894, 0.6571], ["Al", 0.94, 0.416, 0.8231], ["Al", 0.1237, 0.0558, 0.9284], ["O", 0.7824, 0.7909, 0.8985], ["O", 0.3974, 0.8957, 0.9911], ["O", 0.7814, 0.9726, 0.954], ["Al", 0.5497, 0.2626, 0.7809], ["O", 0.093, 0.091, 0.4297], ["O", 0.9032, 0.9113, 0.4302], ["Ta", 0.2144, 0.5732, 0.8108], ["Ta", 0.5635, 0.3222, 0.9099], ["O", 0.6498, 0.0305, 0.6402], ["Ta", 0.6499, 0.6439, 0.5785], ["Al", 0.3122, 0.9352, 0.7141], ["Ta", 0.2062, 0.4852, 0.6984], ["O", 0.0157, 0.8957, 0.7618], ["O", 0.1236, 0.6276, 0.4274], ["O", 0.5505, 0.5893, 0.7811], ["Al", 0.1812, 0.5638, 0.9116], ["O", 0.6207, 0.1259, 0.4273], ["Ta", 0.578, 0.0525, 0.8433], ["O", 0.4699, 0.9652, 0.4566], ["Al", 0.8221, 0.5052, 0.6966], ["Ta", 0.0342, 0.173, 0.8396], ["Ta", 0.6343, 0.6433, 0.485], ["Ta", 0.7947, 0.6585, 0.8505], ["Ta", 0.8645, 0.4967, 0.5102], ["O", 0.5505, 0.9498, 0.9153], ["O", 0.5851, 0.8005, 0.571], ["O", 0.097, 0.3662, 0.6843], ["O", 0.7659, 0.647, 0.5288], ["O", 0.8176, 0.9118, 0.7276], ["O", 0.0849, 0.4775, 0.8198], ["O", 0.6268, 0.1305, 0.9877], ["O", 0.2805, 0.5657, 0.6516], ["O", 0.5592, 0.5698, 0.539], ["O", 0.8457, 0.4839, 0.9671], ["O", 0.6857, 0.445, 0.6817], ["O", 0.369, 0.8025, 0.6162], ["O", 0.3875, 0.0531, 0.8367], ["O", 0.8802, 0.9575, 0.5966], ["Al", 0.3922, 0.8527, 0.4832], ["O", 0.8674, 0.5683, 0.8926], ["O", 0.7407, 0.7649, 0.4646], ["O", 0.1889, 0.9129, 0.8345], ["O", 0.3595, 0.7775, 0.7036], ["O", 0.3604, 0.7301, 0.7967], ["O", 0.8353, 0.3442, 0.5299], ["O", 0.7232, 0.3539, 0.9111], ["O", 0.9687, 0.2875, 0.7926], ["O", 0.3649, 0.899, 0.5318], ["O", 0.264, 0.987, 0.9425], ["O", 0.363, 0.3261, 0.5441], ["O", 0.5754, 0.7977, 0.7412], ["Ta", 0.8051, 0.0755, 0.627], ["O", 0.1162, 0.63, 0.9951], ["O", 0.9131, 0.5526, 0.6567], ["Ta", 0.9068, 0.4099, 0.9205], ["O", 0.5367, 0.185, 0.8797], ["O", 0.5388, 0.6304, 0.6253], ["Ta", 0.9934, 0.9647, 0.7091], ["O", 0.2173, 0.4876, 0.494], ["O", 0.7814, 0.7693, 0.8023], ["O", 0.9423, 0.2705, 0.9543], ["O", 0.444, 0.4392, 0.4526], ["O", 0.6396, 0.6121, 0.9881], ["O", 0.9583, 0.8291, 0.6696], ["Ta", 0.5321, 0.3843, 0.6858], ["Al", 0.3089, 0.1088, 0.794], ["Al", 0.899, 0.581, 0.6023], ["O", 0.3514, 0.3816, 0.7019], ["O", 0.9643, 0.4868, 0.4629], ["O", 0.7995, 0.6433, 0.7231], ["Ta", 0.0284, 0.299, 0.7362], ["O", 0.9553, 0.7656, 0.8534], ["O", 0.4659, 0.3945, 0.6306], ["Ta", 0.4024, 0.6813, 0.653], ["Ta", 0.3269, 0.3793, 0.4901], ["Ta", 0.9615, 0.7876, 0.9163], ["O", 0.4837, 0.7305, 0.9511], ["O", 0.3548, 0.824, 0.882], ["O", 0.0228, 0.1343, 0.7291]]}, "definitions": "The barrier for holes is the channel's valence edge less the insulator's, and that for electrons is the insulator's conduction edge less the channel's. By our own rule, the glass's valence edge passes over one filled level for every 20 anions, which in oxides usually puts it 0.2 to 0.7 eV under the highest, and with nitrogen can put it further. Its conduction edge passes over up to as many empty levels that are spread over fewer than ten atoms.", "run_times": ["r²SCAN and HSE06 on the channel's crystal in our DFT code (8 atoms): 40 s on 16 vCPUs (AMD EPYC).", "melt, quench and vibrations of the glass with PET-MAD, 6 runs (105 atoms): 1,544 to 1,998 s each on 4 vCPUs (AMD EPYC, Intel Xeon).", "r²SCAN relaxation of the glass in our DFT code, 6 runs (105 atoms): 143 to 488 s each on 16 vCPUs (AMD EPYC).", "levels of the glass in our DFT code, once with HSE06 and twice with dielectric-dependent PBE0, 6 runs (105 atoms): 181 to 343 s each on 16 vCPUs (AMD EPYC).", "melt and quench of the insulator on the channel with PET-MAD, 10 runs (228 atoms): 685 to 3,094 s each on 16 vCPUs (AMD EPYC, Intel Xeon).", "r²SCAN relaxation of the stack in our DFT code, 10 runs (228 atoms): 155 to 822 s each on 16 vCPUs (AMD EPYC, Intel Xeon)."]}